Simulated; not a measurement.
{"formula": "Ba3Co2RuO9", "space_group": "Cm", "property": "band gap", "method": {"name": "HSE06, without phonons or spin–orbit coupling", "program": "dft", "known_error": "In our tests on 44 magnetic insulators of 3d metals, HSE06 missed the measured gap, mostly an edge of absorption, by 0.7 eV on average, and was usually too wide."}, "notes": ["Whether the gap is direct is judged in the zone of the magnetic cell, which is twice as large as the crystal's primitive cell and folds its bands.", "Excitations within a partly filled d shell can absorb light far below this gap.", "An atomic sphere holds only a third to three quarters of a 4d or 5d ion's spin.", "The remaining notes are on the crystal's structure and ground state.", "r²SCAN+U can choose the wrong magnetic order, or give one to a crystal that really has none.", "With a U, an order of the d orbitals can distort a crystal far more than it really does."], "caution": "Some of these results are doubtful; see the notes after them.", "structure": {"cell": {"a": 9.864, "b": 5.681, "c": 7.787, "beta": 114.71}, "sites": [["Ba", "2a", 0, 0, 0], ["Ba", "2a", 0.2104, 0, 0.6295], ["Ba", "2a", 0.4349, 0, 0.2996], ["Co", "2a", 0.7212, 0, 0.1603], ["Co", "2a", 0.8366, 0, 0.5038], ["Ru", "2a", 0.5985, 0, 0.7969], ["O", "2a", 0.5134, 0, 0.9864], ["O", "2a", 0.7202, 0, 0.6573], ["O", "2a", 0.9253, 0, 0.3304], ["O", "4b", 0.2055, 0.2819, 0.3276], ["O", "4b", 0.2375, 0.279, 0.9891], ["O", "4b", 0.4702, 0.2518, 0.6581]], "relaxed_in": "r²SCAN+U (U = 2.3 eV on Co)", "starting_structure": "a guess, made by putting other elements into another crystal's structure, and relaxing or resizing it with learned potentials"}, "values": {"band_gap_eV": 2.62, "gap_type": "indirect", "least_direct_gap_eV": 2.69, "sizes_of_the_largest_moments_within_atomic_spheres_μB": {"Ru": 1.52, "Co": 0.95, "O": 0.22}}, "ground_state": {"method": "r²SCAN+U", "program": "dft", "energy_above_hull_meV_per_atom": 10, "band_gap_eV": 1.23, "magnetic_order": "antiferromagnetic"}, "notes_on_the_results": {"notes": ["HSE06 can hold up moments and open a false gap in a compound of a 4d or 5d metal that is really a metal, as many ruthenates and molybdates are.", "The remaining notes are on the crystal's structure and ground state.", "The crystal's structure is within 0.1 Å of space group R3m.", "The crystal's relaxation began in space group R3m with 15 atoms in the primitive cell, and didn't keep that symmetry.", "Against the structure on which the magnetic orders were first compared, the lowest one's relaxation shifts atoms by up to 0.06 Å.", "The ground state leaves out spin–orbit coupling, which is strong on Ru, and can change or remove the moments, and with them the order and any gap."]}, "run_times": {"this_property": ["HSE06 single point with band energies (30 atoms, 24 k-points, bands at 5 k-points, spin-polarised): 3.9 min on 16 vCPUs (AMD EPYC)."]}}